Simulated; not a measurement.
{"formula": "LuSAt", "space_group": "Pmmn", "property": "refractive index and optical absorption", "method": {"name": "r²SCAN with spin–orbit coupling, by independent particles, with the shift that would give HSE06's gap without the coupling, and without excitons, local fields or phonons", "program": "dft", "known_error": "In our tests it missed 15 measured gaps of compounds of Tl, Pb or Bi by 0.4 eV on average, mostly too low, and eight refractive indices were 4% too high."}, "notes": ["Each transition is smeared by 0.1 eV, which limits how well an onset is placed.", "Local fields would lower the index and the absorption most for light polarised perpendicular to its layers. In our tests on four layered semiconductors, that index less the one within the layers was 0.2 to 0.6 too high, so a large birefringence may be half the real one, and a small one many times too small or of the wrong sign.", "The remaining notes are on the crystal's structure and ground state.", "Nearly all the compounds of At from which the hull is built are copies of like elements' compounds, so a missing competing phase is likelier than usual.", "Spin–orbit coupling, left out unless a result names it, is strong in At. In our r²SCAN tests it raised four astatides' formation energies by 0.2 eV per At atom, lowered KAtF₄'s by as much, and narrowed the astatides' gaps by up to 0.9 eV.", "The gap in r²SCAN+rVV10 is typically 20 to 30% too narrow, by our tests.", "With spin–orbit coupling a gap in r²SCAN+rVV10 is usually too narrow, so it needn't be nearer the real one than the gap without."], "structure": {"origin_choice": 2, "cell": {"a": 4.101, "b": 5.232, "c": 9.382}, "sites": [["Lu", "2a", 0.25, 0.25, 0.113], ["S", "2b", 0.25, 0.75, 0.0705], ["At", "2b", 0.25, 0.75, 0.6445]], "relaxed_in": "r²SCAN+rVV10", "starting_structure": "a guess, made by putting other elements into another crystal's structure, with its cell estimated from like compounds, by learned potentials and a fit to DFT's volumes"}, "values": {"refractive_index_at_long_wavelengths": 2.34, "electronic_permittivity": 5.45, "refractive_index_at_589_nm": 2.52, "refractive_index_at_589_nm_by_polarisation": {"along a": 2.68, "along b": 2.4, "along c": 2.46}, "birefringence_at_long_wavelengths": 0.19, "birefringence_at_589_nm": 0.279, "abbe_number": null, "onset_of_direct_absorption_at_1_per_μm_eV": 2.68, "onset_above_band_gap_eV": 0.25, "onset_of_direct_absorption_at_10_per_μm_eV": 3.1, "direct_absorption_at_589_nm_per_μm": 0, "efficiency_of_an_ideal_solar_cell_0.5_μm_thick_by_direct_absorption_percent": 9.2}, "ground_state": {"method": "r²SCAN+rVV10", "program": "dft", "energy_above_hull_meV_per_atom": 0, "magnetic_order": "none"}, "notes_on_the_results": {"notes": ["Every transition is moved up by 0.48 eV, which without the coupling would make the least direct gap 2.98 eV, as in HSE06. The coupling narrows r²SCAN's least direct gap by 0.56 eV, to 1.94 eV, which the shift makes 2.42 eV. It narrows r²SCAN's band gap by 0.56 eV, and the same change turns the 2.98 eV in HSE06 into 2.42 eV.", "Some polarisation reaches 1 per μm at 2.58 eV, and at 2.91 eV all of them do, a spread of 0.33 eV. By axis, it is first reached at 2.58 eV along a, 2.79 eV along b and 2.91 eV along c.", "Up to 9 eV, the mean ε₂, smoothed by 0.1 eV, has peaks of 4.1 at 3.5 eV, 6.1 at 5.1 eV and 6.2 at 7.2 eV.", "The mean index rises by 0.2068 from 656 to 486 nm, for an Abbe number of 7.3, which doesn't count, since the crystal absorbs at or near those wavelengths.", "Sunlight (AM1.5G) offers 7.2 mA/cm² above the band gap of 2.42 eV, of which a film 500 nm thick on a mirror, with no reflection at its front, absorbs 4.7. With only the radiative loss of a perfect absorber with that gap, a film's efficiency would be 9.2%.", "Without the coupling, by the same functional and shift, absorption would reach 1 per μm at 3.29 eV, which is 0.31 eV above its band gap of 2.98 eV; the spread between polarisations would be 0.24 eV; the index at 589 nm would be 2.43; the Abbe number would be 12.1; a film's efficiency would be 2.5%."]}, "run_times": {"this_property": ["r²SCAN single point, 2 runs (6 atoms): 5 s (48 k-points) and 27 s (210 k-points) on 4 vCPUs (Intel Xeon).", "r²SCAN single point with band energies, 4 runs (6 atoms, 48 k-points): from 7 s (bands at 15 k-points) to 16 s (bands at 86 k-points) on 4 vCPUs (Intel Xeon), summing to 40 s.", "HSE06 single point with band energies (6 atoms, 64 k-points, bands at 2 k-points): 26 s on 16 vCPUs (Intel Xeon).", "r²SCAN+SOC single point with band energies (6 atoms, 48 k-points, with a search for the band edges over many further k-points): 3.5 min on 16 vCPUs (Intel Xeon).", "r²SCAN+SOC single point with independent-particle optics (6 atoms, 64 k-points, 4,096-point k-mesh for the optics, 92 empty bands): 25 min on 32 vCPUs (Intel Xeon).", "r²SCAN single point with independent-particle optics (6 atoms, 64 k-points, 4,096-point k-mesh for the optics, 46 empty bands): 4.0 min on 16 vCPUs (Intel Xeon).", "r²SCAN single point with independent-particle optics (6 atoms, 80 k-points, 46 empty bands, k·p interpolation between the k-points): 4.9 min on 4 vCPUs (Intel Xeon).", "Together these used 16 vCPU-hours."]}}